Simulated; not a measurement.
{"formula": "Li4PbPtO6", "space_group": "C2", "property": "effective masses", "method": {"name": "r²SCAN without spin–orbit coupling or phonons, as the bare bands' conductivity masses, averaged over each edge's carriers at 300 K", "program": "The DFT code and BoltzTraP2 26.3.1", "known_error": "We have no test on the edges of a gap that may lie between d levels, whose masses depend strongly on the functional."}, "notes": ["A carrier's mass is the harmonic mean over directions.", "The distance to the next band is the least at one k-point, among the states within 0.1 eV of the edge.", "Spin–orbit coupling on its heavy atoms can change the masses markedly.", "Coordinates of k are in the reciprocal axes of the conventional cell.", "The remaining notes are on the crystal's structure and ground state.", "In our tests on compounds of Rh, Ir, Pd, Pt or Au with oxygen or a halogen, the gap in r²SCAN was typically 30 to 50% narrower than HSE06's, which may itself be too wide."], "structure": {"cell": {"a": 5.323, "b": 9.426, "c": 5.14, "beta": 108.24}, "sites": [["Li", "2a", 0, 0, 0], ["Li", "2a", 0, 0.289, 0], ["Li", "2a", 0, 0.6154, 0], ["Li", "2b", 0, 0.4694, 0.5], ["Pb", "2b", 0, 0.8047, 0.5], ["Pt", "2b", 0, 0.1353, 0.5], ["O", "4c", 0.2256, 0.288, 0.7362], ["O", "4c", 0.2398, 0.1371, 0.2631], ["O", "4c", 0.2269, 0.9815, 0.7393]], "relaxed_in": "r²SCAN", "starting_structure": "a calculated one from the Open Quantum Materials Database"}, "values": {"electron_mass_mₑ": 0.81, "electron_masses_by_direction_mₑ": {"along b": 0.75, "at 6° from [101]": 0.77, "at 4° from [10−1]": 0.93}, "electron_density_of_states_mass_mₑ": 0.78, "effective_density_of_conduction_states_at_300_K_per_cm3": 1.7e+19, "conduction_bottom_at": "Γ", "distance_to_the_next_conduction_band_eV": 1.19, "hole_mass_mₑ": 3.0, "hole_masses_by_direction_mₑ": {"at 4° from the normal to the bc plane": 1.8, "at 4° from c": 3.0, "along b": 7.8}, "hole_density_of_states_mass_mₑ": 6.8, "effective_density_of_valence_states_at_300_K_per_cm3": 4.4e+20, "valence_top_at": "near k = (0.53, 0, −0.58)", "distance_to_the_next_valence_band_eV": 0.11}, "ground_state": {"method": "r²SCAN", "program": "dft", "energy_above_hull_meV_per_atom": 0, "magnetic_order": "none"}, "run_times": {"this_property": ["r²SCAN single point with band energies, 4 runs (12 atoms, 80 k-points): from 14 s (bands at 150 k-points) to 22 s (bands at 320 k-points) on 16 vCPUs (Intel Xeon), summing to 73 s.", "r²SCAN single point with band energies, 2 runs (12 atoms, 80 k-points): 12 s (bands at 1 k-point) and 39 s (bands at 132 k-points) on 4 vCPUs (Intel Xeon).", "BoltzTraP2, band interpolation and Boltzmann transport (12 atoms, 3 bands, 529 irreducible k-points): 12 s on 4 vCPUs (AMD EPYC).", "Together these used 24 vCPU-minutes."]}}